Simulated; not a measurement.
{"formula": "AgMgMnCl6", "space_group": "P-31c", "property": "magnetic ground state among collinear orders", "method": {"name": "r²SCAN+U (U = 1.7 eV on Mn)", "program": "dft", "known_error": "On oxides and halides with a U in our tests, it told rightly whether a magnet has a net moment or is an antiferromagnet in 158 of 184, missed measured ordered moments by 0.3 μB on average, and gave an order to 10 of 11 that really have none. Its competing phases and elements may have used any of our builds. Put on one zero, their energies agreed within 0.13 meV per atom in nine of ten, but about one magnetic run in fifty ended in another state."}, "notes": ["The moments are spins alone, and a site's is that within a sphere whose radius is about 0.4 of its atom's shortest bond.", "The polarisation is averaged over about 0.1 eV."], "caution": "Some of these results are doubtful; see the notes after them.", "structure": {"cell": {"a": 6.298, "c": 11.687}, "sites": [["Ag", "2b", 0, 0, 0], ["Mg", "2c", "1/3", "2/3", 0.25], ["Mn", "2d", "2/3", "1/3", 0.25], ["Cl", "12i", 0.0066, 0.3528, 0.6314]], "relaxed_in": "r²SCAN+U (U = 1.7 eV on Mn)", "starting_structure": "a calculated one from the Alexandria database"}, "values": {"magnetic_order": "ferromagnetic", "kind_of_order_is_decided_in_this_method": true, "net_moment_μB_per_formula_unit": 4.0, "magnetisation_T": 0.23, "site_moments_μB": {"Ag": -0.19, "Mn": 4.17, "Cl": -0.04}, "spin_polarisation_at_fermi_level_percent": 100, "whole_band_gap_of_the_insulating_spin_eV": 3.95, "list_of_orders": [{"order": "parallel spins", "energy_meV_per_magnetic_atom": 0}, {"order": "spins opposed in 2/3 of the Mn–Mn pairs at 6.30 Å and 2/3 at 6.88 Å", "energy_meV_per_magnetic_atom": 53}, {"order": "spins opposed in 2/3 of the Mn–Mn pairs at 6.30 Å and 1/3 at 6.88 Å", "energy_meV_per_magnetic_atom": 74}, {"order": "spins opposed in none of the Mn–Mn pairs at 6.30 Å and all at 6.88 Å", "energy_meV_per_magnetic_atom": 94}]}, "ground_state": {"method": "r²SCAN+U", "program": "dft", "energy_above_hull_meV_per_atom": 23}, "notes_on_the_results": {"notes": ["By their coarse meshes of k-points, the list's energies can be several meV off.", "This is the lowest state found from 11 collinear starts. The list's distances and energies, per Mn, are from rougher runs with fewer k-points, on the structure relaxed from parallel spins. With the full k-points, and relaxed only where that promised a gain, the best other state lies 53 meV per Mn higher.", "The Mn ions lie on a symmetry axis and, by a rough count from the net moment, may have their d level partly filled. Uniform strains that split it led to no clearly lower state, but no run started from a Jahn–Teller distortion that alternates from ion to ion. So r²SCAN+U could have missed a gap that needs such a distortion, or an order of the orbitals or charges.", "The electrons with a U may settle in several states, and this is the lowest that a search found in this cell.", "It is a half-metal, with its gap in the minority spin.", "The crystal comes out as a metal with its U, which suits insulators: a U favours moments, and an order of charges or orbitals that would open a gap can be missed."]}}